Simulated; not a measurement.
{"series": "dissociative adsorption, as the face changes (reaction: Te(C₂H₅)₂(g) → TeC₂H₅* + C₂H₅*; crystal: GaAs; cover of the other sites: none)", "what_changes": "the face", "about": "These values are gathered from the members' own records, and the series may have further members that aren't given here. A pair of members is compared in the methods that have both. The methods disagree on it if two put it in opposite orders, each by more than any stated margin, and it's otherwise too close to tell if one is within that margin. Signs are counted likewise. A percentage is null where the mean size is within the margin. Agreement between methods doesn't show that they're right.", "quantities": [{"quantity": "the barrier from the lowest earlier minimum on the surface to the saddle, in eV", "methods_and_checks": ["Plane-wave PAW DFT on slabs in the DFT code, with no zero-point terms. A learned potential proposed the structures, r²SCAN+rVV10 converged them, and any other method is a single point on those. This sort of step missed our check against measurements. Against 3 measured activation energies of hydrides' and HCl's sticking on Si(001) and Ge(001), with zero-point terms added and the lowest of our mechanisms for each, r²SCAN+rVV10 was off by 0.33 eV on average (98% of their mean size), and too low in each. On the same structures the error was 0.26 eV (77%) in HSE06-D3(BJ), 0.21 eV (62%) in rev-vdW-DF2, 0.19 eV (57%) in RPBE. An apparent activation energy of sticking is only a rough measure of the saddle's energy from the gas. RPBE has no dispersion term, so can put a state that dispersion binds, as it does a large adsorbed molecule, far too high. The methods' agreement is therefore also counted without it."], "members": [{"member": "(001)-c(4×4)β, at the two atoms of one dimer (bare As and bare As)", "note": "Its own record lists a doubt. ", "r²SCAN+rVV10": 1.85, "HSE06-D3(BJ)": 2.02, "rev-vdW-DF2": 1.88, "RPBE": 1.85}, {"member": "(110), at two bonded surface atoms (bare Ga and bare As)", "r²SCAN+rVV10": 1.86, "HSE06-D3(BJ)": 1.98, "rev-vdW-DF2": 1.69, "RPBE": 1.7, "ωB97M-V": 2.3}], "agreement": {"margin": 0.03, "all methods but RPBE": {"on_each_member's_sign": {"agree": 2, "disagree": 0}, "on_each_pair's_order": {"agree": 0, "disagree": 0, "too_close_to_tell": 1}}, "all methods": {"on_each_member's_sign": {"agree": 2, "disagree": 0}, "on_each_pair's_order": {"agree": 0, "disagree": 0, "too_close_to_tell": 1}}, "HSE06-D3(BJ) against r²SCAN+rVV10": {"on_each_member's_sign": {"agree": 2, "disagree": 0}, "on_each_pair's_order": {"agree": 0, "disagree": 0, "too_close_to_tell": 1}, "mean_difference": 0.145, "mean_absolute_difference_as_percent_of_the_mean_size": 7.8, "mean_absolute_difference_in_changes_between_members_as_percent_of_their_mean_size": null}, "rev-vdW-DF2 against r²SCAN+rVV10": {"on_each_member's_sign": {"agree": 2, "disagree": 0}, "on_each_pair's_order": {"agree": 0, "disagree": 0, "too_close_to_tell": 1}, "mean_difference": -0.07, "mean_absolute_difference_as_percent_of_the_mean_size": 5.4, "mean_absolute_difference_in_changes_between_members_as_percent_of_their_mean_size": null}, "RPBE against r²SCAN+rVV10": {"on_each_member's_sign": {"agree": 2, "disagree": 0}, "on_each_pair's_order": {"agree": 0, "disagree": 0, "too_close_to_tell": 1}, "mean_difference": -0.08, "mean_absolute_difference_as_percent_of_the_mean_size": 4.3, "mean_absolute_difference_in_changes_between_members_as_percent_of_their_mean_size": null}}}, {"quantity": "the largest rise on the whole way from the reactants to the products, any desorption included, in eV", "methods_and_checks": ["Plane-wave PAW DFT on slabs in the DFT code, with no zero-point terms. A learned potential proposed the structures, r²SCAN+rVV10 converged them, and any other method is a single point on those. This sort of step missed our check against measurements. Against 3 measured activation energies of hydrides' and HCl's sticking on Si(001) and Ge(001), with zero-point terms added and the lowest of our mechanisms for each, r²SCAN+rVV10 was off by 0.33 eV on average (98% of their mean size), and too low in each. On the same structures the error was 0.26 eV (77%) in HSE06-D3(BJ), 0.21 eV (62%) in rev-vdW-DF2, 0.19 eV (57%) in RPBE. An apparent activation energy of sticking is only a rough measure of the saddle's energy from the gas. RPBE has no dispersion term, so can put a state that dispersion binds, as it does a large adsorbed molecule, far too high. The methods' agreement is therefore also counted without it."], "members": [{"member": "(001)-c(4×4)β, at the two atoms of one dimer (bare As and bare As)", "note": "Its own record lists a doubt. ", "r²SCAN+rVV10": 1.85, "HSE06-D3(BJ)": 2.02, "rev-vdW-DF2": 1.88, "RPBE": 2.0}, {"member": "(110), at two bonded surface atoms (bare Ga and bare As)", "r²SCAN+rVV10": 1.86, "HSE06-D3(BJ)": 1.98, "rev-vdW-DF2": 1.69, "RPBE": 1.7, "ωB97M-V": 2.3}], "agreement": {"margin": 0.03, "all methods but RPBE": {"on_each_member's_sign": {"agree": 2, "disagree": 0}, "on_each_pair's_order": {"agree": 0, "disagree": 0, "too_close_to_tell": 1}}, "all methods": {"on_each_member's_sign": {"agree": 2, "disagree": 0}, "on_each_pair's_order": {"agree": 0, "disagree": 0, "too_close_to_tell": 1}}, "HSE06-D3(BJ) against r²SCAN+rVV10": {"on_each_member's_sign": {"agree": 2, "disagree": 0}, "on_each_pair's_order": {"agree": 0, "disagree": 0, "too_close_to_tell": 1}, "mean_difference": 0.145, "mean_absolute_difference_as_percent_of_the_mean_size": 7.8, "mean_absolute_difference_in_changes_between_members_as_percent_of_their_mean_size": null}, "rev-vdW-DF2 against r²SCAN+rVV10": {"on_each_member's_sign": {"agree": 2, "disagree": 0}, "on_each_pair's_order": {"agree": 0, "disagree": 0, "too_close_to_tell": 1}, "mean_difference": -0.07, "mean_absolute_difference_as_percent_of_the_mean_size": 5.4, "mean_absolute_difference_in_changes_between_members_as_percent_of_their_mean_size": null}, "RPBE against r²SCAN+rVV10": {"on_each_member's_sign": {"agree": 2, "disagree": 0}, "on_each_pair's_order": {"agree": 0, "disagree": 0, "too_close_to_tell": 1}, "mean_difference": -0.005, "mean_absolute_difference_as_percent_of_the_mean_size": 8.4, "mean_absolute_difference_in_changes_between_members_as_percent_of_their_mean_size": null}}}, {"quantity": "the saddle's energy from the gas, in eV", "methods_and_checks": ["Plane-wave PAW DFT on slabs in the DFT code, with no zero-point terms. A learned potential proposed the structures, r²SCAN+rVV10 converged them, and any other method is a single point on those. This sort of step missed our check against measurements. Against 3 measured activation energies of hydrides' and HCl's sticking on Si(001) and Ge(001), with zero-point terms added and the lowest of our mechanisms for each, r²SCAN+rVV10 was off by 0.33 eV on average (98% of their mean size), and too low in each. On the same structures the error was 0.26 eV (77%) in HSE06-D3(BJ), 0.21 eV (62%) in rev-vdW-DF2, 0.19 eV (57%) in RPBE. An apparent activation energy of sticking is only a rough measure of the saddle's energy from the gas. RPBE has no dispersion term, so can put a state that dispersion binds, as it does a large adsorbed molecule, far too high. The methods' agreement is therefore also counted without it."], "members": [{"member": "(001)-c(4×4)β, at the two atoms of one dimer (bare As and bare As)", "note": "Its own record lists a doubt. ", "r²SCAN+rVV10": 1.16, "HSE06-D3(BJ)": 1.11, "rev-vdW-DF2": 1.24, "RPBE": 2.0}, {"member": "(110), at two bonded surface atoms (bare Ga and bare As)", "r²SCAN+rVV10": 0.45, "HSE06-D3(BJ)": 0.33, "rev-vdW-DF2": 0.46, "RPBE": 1.41, "ωB97M-V": 0.89}], "agreement": {"margin": 0.03, "all methods but RPBE": {"on_each_member's_sign": {"agree": 2, "disagree": 0}, "on_each_pair's_order": {"agree": 1, "disagree": 0}}, "all methods": {"on_each_member's_sign": {"agree": 2, "disagree": 0}, "on_each_pair's_order": {"agree": 1, "disagree": 0}}, "HSE06-D3(BJ) against r²SCAN+rVV10": {"on_each_member's_sign": {"agree": 2, "disagree": 0}, "on_each_pair's_order": {"agree": 1, "disagree": 0}, "mean_difference": -0.085, "mean_absolute_difference_as_percent_of_the_mean_size": 10.6, "mean_absolute_difference_in_changes_between_members_as_percent_of_their_mean_size": 9.9}, "rev-vdW-DF2 against r²SCAN+rVV10": {"on_each_member's_sign": {"agree": 2, "disagree": 0}, "on_each_pair's_order": {"agree": 1, "disagree": 0}, "mean_difference": 0.045, "mean_absolute_difference_as_percent_of_the_mean_size": 5.6, "mean_absolute_difference_in_changes_between_members_as_percent_of_their_mean_size": 9.9}, "RPBE against r²SCAN+rVV10": {"on_each_member's_sign": {"agree": 2, "disagree": 0}, "on_each_pair's_order": {"agree": 1, "disagree": 0}, "mean_difference": 0.9, "mean_absolute_difference_as_percent_of_the_mean_size": 111.8, "mean_absolute_difference_in_changes_between_members_as_percent_of_their_mean_size": 16.9}}}, {"quantity": "the adsorption energy, in eV", "methods_and_checks": ["Plane-wave PAW DFT on slabs in the DFT code, with no zero-point terms. A learned potential proposed the structures, r²SCAN+rVV10 converged them, and any other method is a single point on those. This sort of step missed our check against measurements. Against 3 measured activation energies of hydrides' and HCl's sticking on Si(001) and Ge(001), with zero-point terms added and the lowest of our mechanisms for each, r²SCAN+rVV10 was off by 0.33 eV on average (98% of their mean size), and too low in each. On the same structures the error was 0.26 eV (77%) in HSE06-D3(BJ), 0.21 eV (62%) in rev-vdW-DF2, 0.19 eV (57%) in RPBE. An apparent activation energy of sticking is only a rough measure of the saddle's energy from the gas. RPBE has no dispersion term, so can put a state that dispersion binds, as it does a large adsorbed molecule, far too high. The methods' agreement is therefore also counted without it."], "members": [{"member": "(001)-c(4×4)β, at the two atoms of one dimer (bare As and bare As)", "note": "Its own record lists a doubt. ", "r²SCAN+rVV10": -0.69, "HSE06-D3(BJ)": -0.91, "rev-vdW-DF2": -0.64, "RPBE": 0.15}, {"member": "(110), at two bonded surface atoms (bare Ga and bare As)", "r²SCAN+rVV10": -1.41, "HSE06-D3(BJ)": -1.64, "rev-vdW-DF2": -1.23, "RPBE": -0.29, "ωB97M-V": -1.4}], "agreement": {"margin": 0.03, "all methods but RPBE": {"on_each_member's_sign": {"agree": 2, "disagree": 0}, "on_each_pair's_order": {"agree": 1, "disagree": 0}}, "all methods": {"on_each_member's_sign": {"agree": 1, "disagree": 1}, "on_each_pair's_order": {"agree": 1, "disagree": 0}}, "HSE06-D3(BJ) against r²SCAN+rVV10": {"on_each_member's_sign": {"agree": 2, "disagree": 0}, "on_each_pair's_order": {"agree": 1, "disagree": 0}, "mean_difference": -0.225, "mean_absolute_difference_as_percent_of_the_mean_size": 21.4, "mean_absolute_difference_in_changes_between_members_as_percent_of_their_mean_size": 1.4}, "rev-vdW-DF2 against r²SCAN+rVV10": {"on_each_member's_sign": {"agree": 2, "disagree": 0}, "on_each_pair's_order": {"agree": 1, "disagree": 0}, "mean_difference": 0.115, "mean_absolute_difference_as_percent_of_the_mean_size": 11.0, "mean_absolute_difference_in_changes_between_members_as_percent_of_their_mean_size": 18.1}, "RPBE against r²SCAN+rVV10": {"on_each_member's_sign": {"agree": 1, "disagree": 1}, "on_each_pair's_order": {"agree": 1, "disagree": 0}, "mean_difference": 0.98, "mean_absolute_difference_as_percent_of_the_mean_size": 93.3, "mean_absolute_difference_in_changes_between_members_as_percent_of_their_mean_size": 38.9}}}, {"quantity": "the reaction energy, in eV", "methods_and_checks": ["Plane-wave PAW DFT on slabs in the DFT code, with no zero-point terms. A learned potential proposed the structures, r²SCAN+rVV10 converged them, and any other method is a single point on those. This sort of step missed our check against measurements. Against 3 measured activation energies of hydrides' and HCl's sticking on Si(001) and Ge(001), with zero-point terms added and the lowest of our mechanisms for each, r²SCAN+rVV10 was off by 0.33 eV on average (98% of their mean size), and too low in each. On the same structures the error was 0.26 eV (77%) in HSE06-D3(BJ), 0.21 eV (62%) in rev-vdW-DF2, 0.19 eV (57%) in RPBE. An apparent activation energy of sticking is only a rough measure of the saddle's energy from the gas. RPBE has no dispersion term, so can put a state that dispersion binds, as it does a large adsorbed molecule, far too high. The methods' agreement is therefore also counted without it."], "members": [{"member": "(001)-c(4×4)β, at the two atoms of one dimer (bare As and bare As)", "note": "Its own record lists a doubt. ", "r²SCAN+rVV10": -1.12, "HSE06-D3(BJ)": -1.47, "rev-vdW-DF2": -0.95, "RPBE": 0.2}, {"member": "(110), at two bonded surface atoms (bare Ga and bare As)", "r²SCAN+rVV10": -1.63, "HSE06-D3(BJ)": -1.95, "rev-vdW-DF2": -1.42, "RPBE": -0.34, "ωB97M-V": -1.7}], "agreement": {"margin": 0.03, "all methods but RPBE": {"on_each_member's_sign": {"agree": 2, "disagree": 0}, "on_each_pair's_order": {"agree": 1, "disagree": 0}}, "all methods": {"on_each_member's_sign": {"agree": 1, "disagree": 1}, "on_each_pair's_order": {"agree": 1, "disagree": 0}}, "HSE06-D3(BJ) against r²SCAN+rVV10": {"on_each_member's_sign": {"agree": 2, "disagree": 0}, "on_each_pair's_order": {"agree": 1, "disagree": 0}, "mean_difference": -0.335, "mean_absolute_difference_as_percent_of_the_mean_size": 24.4, "mean_absolute_difference_in_changes_between_members_as_percent_of_their_mean_size": 5.9}, "rev-vdW-DF2 against r²SCAN+rVV10": {"on_each_member's_sign": {"agree": 2, "disagree": 0}, "on_each_pair's_order": {"agree": 1, "disagree": 0}, "mean_difference": 0.19, "mean_absolute_difference_as_percent_of_the_mean_size": 13.8, "mean_absolute_difference_in_changes_between_members_as_percent_of_their_mean_size": 7.8}, "RPBE against r²SCAN+rVV10": {"on_each_member's_sign": {"agree": 1, "disagree": 1}, "on_each_pair's_order": {"agree": 1, "disagree": 0}, "mean_difference": 1.3, "mean_absolute_difference_as_percent_of_the_mean_size": 94.9, "mean_absolute_difference_in_changes_between_members_as_percent_of_their_mean_size": 5.9}}}]}